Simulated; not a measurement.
{"formula": "Co2B2O5", "space_group": "P-1", "property": "dielectric response", "method": {"name": "r²SCAN+U (U = 2.3 eV on Co) finite displacements for the vibrations and the Born charges, by forces and Berry phases, and HSE06 perturbation theory for the electronic permittivity, at 0 K, in its magnetic order", "program": "dft", "known_error": "In our tests of this method on magnetic insulators in which HSE06 gave a value, most of them with a U, the electronic permittivity was typically 5% from the measured one (12 crystals, whose mean errors reached 10%), and the static one typically 7% (15, many measured at room temperature, whose mean errors reached 21%)."}, "notes": ["Perturbation theory here doesn't take r²SCAN with spin, so the electronic permittivity is HSE06's, on the same structure.", "The indices and the reflectance, at normal incidence, hold well below the gap and above the vibrations, and the polarisability is by Clausius and Mossotti's relation. A single permittivity is a mean over directions, and the single index and the reflectance follow from the mean electronic permittivity. The principal indices are listed lowest first, and the birefringence is their spread.", "Tensors have x along a and y in the plane of a and b, and a Born tensor is that of the atom at its site's listed position, with a row for each direction of the field. An element's sites are numbered in the structure's order.", "The listed frequencies are harmonic, at Γ and transverse, with each degenerate set given once. Stability away from Γ wasn't calculated.", "The remaining notes are on the crystal's structure and ground state.", "In our tests on oxides, the gap in r²SCAN with a U missed measured ones by 0.5 eV on average, and was about as often too wide as too narrow.", "r²SCAN+U can choose the wrong magnetic order, or give one to a crystal that really has none."], "structure": {"cell": {"a": 3.173, "b": 6.168, "c": 9.256, "alpha": 104.41, "beta": 90.57, "gamma": 92.02}, "sites": [["Co", "2i", 0.2284, 0.2175, 0.3593], ["Co", "2i", 0.2633, 0.6278, 0.8996], ["B", "2i", 0.1652, 0.1176, 0.8296], ["B", "2i", 0.1994, 0.6823, 0.354], ["O", "2i", 0.0617, 0.8618, 0.2992], ["O", "2i", 0.2416, 0.4783, 0.2558], ["O", "2i", 0.238, 0.3011, 0.945], ["O", "2i", 0.271, 0.7209, 0.5017], ["O", "2i", 0.2834, 0.9057, 0.8173]], "relaxed_in": "r²SCAN+U (U = 2.3 eV on Co)", "starting_structure": "a measured one from the Crystallography Open Database"}, "values": {"static_permittivity": 7.75, "electronic_permittivity": 3.26, "ionic_permittivity": 4.49, "refractive_index": 1.8, "principal_refractive_indices": [1.745, 1.82, 1.846], "birefringence": 0.101, "reflectance_below_the_gap": 0.082, "electronic_polarisability_Å3_per_formula_unit": 8.98, "static_permittivity_tensor": [[7.04, -0.46, 0.13], [-0.46, 8.2, 0.26], [0.13, 0.26, 8.01]], "electronic_permittivity_tensor": [[3.12, -0.08, 0.08], [-0.08, 3.3, 0.08], [0.08, 0.08, 3.35]], "born_charges_e": [{"site": "Co1", "mean": 2.25, "tensor": [[2.38, 0.08, 0.04], [0.07, 2.16, 0.17], [0.04, 0.1, 2.22]]}, {"site": "Co2", "mean": 2.28, "tensor": [[2.27, -0.01, 0.04], [-0.01, 2.23, -0.21], [0.01, -0.21, 2.34]]}, {"site": "B1", "mean": 2.33, "tensor": [[1.48, -0.45, 0.61], [-0.58, 2.97, 0.46], [0.53, 0.77, 2.52]]}, {"site": "B2", "mean": 2.31, "tensor": [[1.0, -0.58, 0.23], [-0.59, 2.79, 0.16], [0.28, -0.02, 3.14]]}, {"site": "O1", "mean": -1.84, "tensor": [[-1.28, 0.46, -0.59], [0.49, -2.4, 0.56], [-0.6, 0.49, -1.84]]}, {"site": "O2", "mean": -1.81, "tensor": [[-1.34, 0.18, 0.07], [0.15, -2.1, -0.45], [0.05, -0.41, -2.0]]}, {"site": "O3", "mean": -1.85, "tensor": [[-1.44, -0.06, -0.15], [-0.03, -1.88, -0.53], [-0.12, -0.57, -2.23]]}, {"site": "O4", "mean": -1.82, "tensor": [[-1.61, 0.05, -0.22], [0.09, -1.14, -0.03], [-0.15, 0.02, -2.7]]}, {"site": "O5", "mean": -1.85, "tensor": [[-1.46, 0.34, -0.03], [0.4, -2.65, -0.14], [-0.03, -0.18, -1.46]]}], "infrared_active_frequencies_cm-1": [105, 167, 173, 180, 228, 250, 275, 290, 300, 319, 349, 375, 455, 524, 591, 660, 694, 700, 821, 1016, 1150, 1262, 1380, 1460], "permittivity_that_each_adds": [0.14, 0.44, 0.19, 0.47, 0.0, 0.33, 0.01, 0.8, 0.52, 0.36, 0.12, 0.09, 0.01, 0.0, 0.11, 0.16, 0.01, 0.05, 0.0, 0.04, 0.25, 0.1, 0.23, 0.05], "other_optical_frequencies_cm-1": [93, 108, 129, 144, 158, 190, 204, 228, 255, 266, 293, 313, 324, 357, 362, 461, 529, 609, 671, 691, 699, 832, 1017, 1169, 1275, 1368, 1431], "highest_polar_longitudinal_frequency_cm-1": 1545}, "measured": ["Measured: refractive index 1.82 (at 589 nm, least principal value).", "Measured: refractive index 1.86 (at 589 nm, greatest principal value)."], "ground_state": {"method": "r²SCAN+U", "program": "dft", "energy_above_hull_meV_per_atom": 24, "magnetic_order": "antiferromagnetic"}, "notes_on_the_results": {"notes": ["Of the 4.49 that the ions add to the mean permittivity, 0.80 comes from the vibration at 290 cm⁻¹ (kinetic energy 62% O and 32% Co), 0.52 from that at 300 cm⁻¹ (67% O and 28% Co) and 0.47 from that at 180 cm⁻¹ (50% Co and 47% O). The lowest vibration that adds 0.1 or more is at 105 cm⁻¹ (69% Co and 30% O), and adds 0.14. The polar vibrations' mean frequency, weighted by what each adds and taken over inverse squares, is 242 cm⁻¹.", "The lowest optical vibration's kinetic energy is 64% Co and 33% O, and the highest one's 70% B and 29% O.", "The structure's symmetry forbids piezoelectricity.", "For comparison, the crystal was relaxed again and calculated wholly in PBEsol, with a U of 3.32 eV on Co. Its volume there is 1.0% smaller. That gives a mean electronic permittivity of 3.82 and a static one of 8.51, with the lowest vibration at 90 cm⁻¹. That relaxation, and any run in PBEsol with phonons or Berry phases, count in this record's times, but not in its values."]}, "run_times": {"this_property": ["r²SCAN+U finite-difference Γ-point phonons with their ground state (36 atoms, 32 k-points, spin-polarised): 2.7 h on 16 vCPUs (AMD EPYC).", "r²SCAN+U single point with Berry-phase polarisation, 55 runs (36 atoms, 42 k-points, spin-polarised): 2.6 to 7.2 min each on 16 vCPUs (AMD EPYC), summing to 3.6 h.", "HSE06 single point (36 atoms, 12 k-points, spin-polarised): 9.9 min on 16 vCPUs (AMD EPYC).", "HSE06 DFPT permittivity and Born charges with their ground state (36 atoms, 12 k-points, spin-polarised): 43 min on 32 vCPUs (AMD EPYC).", "PBEsol+U single point, 3 runs (36 atoms, spin-polarised): from 9 s (32 k-points) to 25 s (120 k-points) on 16 vCPUs (AMD EPYC), summing to 47 s.", "PBEsol+U search for the lowest filling of the orbitals (36 atoms, 12 k-points, spin-polarised, light settings): 3.3 min on 4 vCPUs (AMD EPYC).", "PBEsol+U relaxation (36 atoms, 32 k-points, spin-polarised, 6 steps): 21 s on 16 vCPUs (AMD EPYC).", "PBEsol+U single point with band energies, 2 runs (36 atoms, 120 k-points, spin-polarised): 41 s (bands at 44 k-points) and 59 s (bands at 130 k-points) on 16 vCPUs (AMD EPYC).", "PBEsol+U DFPT Γ-point phonons, permittivity and Born charges with their ground state (36 atoms, 60 k-points, 160-point k-mesh for the field's response in a reduced basis, spin-polarised): 83 min on 32 vCPUs (AMD EPYC).", "Together these used 171 vCPU-hours."]}}